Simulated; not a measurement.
{"formula": "SrCu4Sn2", "space_group": "I4/mcm", "property": "shifts of the vibrations at Γ with pressure", "method": {"name": "harmonic modes at Γ, from force constants by perturbation theory in r²SCAN, in cells with 2% less and more volume, with the shape and atoms relaxed", "program": "The DFT code, with our own scripts for the modes and their slopes", "known_error": "In our only test on a metal, Sb, the slope was nearly twice the measured one, while in 14 insulators without moments, half of 62 measured slopes, all under 10 cm⁻¹ per GPa, were met within 0.4."}, "notes": ["A Grüneisen parameter is −d ln ν/d ln V, and a slope is that times the frequency over the bulk modulus, both at zero pressure and 0 K.", "In our tests, two codes' Grüneisen parameters differed by up to 0.15 for lines above 170 cm⁻¹, and mostly by up to 0.4 for those from 90 to 150, and none under 90 was compared. For a line near 90 cm⁻¹ that pressure softens fast, they were −5.9 and −4.4.", "In our tests on 20 non-magnetic metals in r²SCAN, 1.5 times the k-points along each axis changed the highest line's Grüneisen parameter by 3% or less in 18, and by 10 and 14% in the other two.", "The k-points can move a metal's low modes far: in our tests a denser mesh raised one by half in one metal, and made a large imaginary one real in another.", "The values leave out spin–orbit coupling."], "caution": "Some of these results are doubtful; see the notes after them.", "values": {"highest_mode_slope_cm-1_per_GPa": 4.8, "highest_mode_gruneisen_parameter": 1.84, "least_gruneisen_parameter_of_modes_from_50_cm-1": 0.2, "modes": [{"frequency_cm-1": 62, "symmetry": "A2u", "allowed_in": "infrared", "gruneisen_parameter": 1.8, "slope_cm-1_per_GPa": 1.4, "kinetic_energy_and_motion": "Sr 69%, Cu 29%"}, {"frequency_cm-1": 64, "symmetry": "A1g", "allowed_in": "Raman", "gruneisen_parameter": 1.6, "slope_cm-1_per_GPa": 1.2, "kinetic_energy_and_motion": "Sn 51%, Cu 49%"}, {"frequency_cm-1": 77, "symmetry": "A2g", "allowed_in": "neither Raman nor infrared", "gruneisen_parameter": 0.2, "slope_cm-1_per_GPa": 0.2, "kinetic_energy_and_motion": "Sn 58%, Cu 32%"}, {"frequency_cm-1": 78, "symmetry": "Eg", "allowed_in": "Raman", "gruneisen_parameter": 2.0, "slope_cm-1_per_GPa": 1.9, "kinetic_energy_and_motion": "Cu 69%, Sn 20%"}, {"frequency_cm-1": 78, "symmetry": "B1g", "allowed_in": "Raman", "gruneisen_parameter": 1.1, "slope_cm-1_per_GPa": 1.1, "kinetic_energy_and_motion": "Sn 81%, Cu 19%"}, {"frequency_cm-1": 93, "symmetry": "B2u", "allowed_in": "neither Raman nor infrared", "gruneisen_parameter": 2.0, "slope_cm-1_per_GPa": 2.2, "kinetic_energy_and_motion": "Cu 100%"}, {"frequency_cm-1": 94, "symmetry": "A2u", "allowed_in": "infrared", "gruneisen_parameter": 2.7, "slope_cm-1_per_GPa": 3.0, "kinetic_energy_and_motion": "Cu 82%"}, {"frequency_cm-1": 98, "symmetry": "Eu", "allowed_in": "infrared", "gruneisen_parameter": 1.1, "slope_cm-1_per_GPa": 1.3, "kinetic_energy_and_motion": "Sn 70%, Cu 27%"}, {"frequency_cm-1": 99, "symmetry": "Eg", "allowed_in": "Raman", "gruneisen_parameter": 2.2, "slope_cm-1_per_GPa": 2.6, "kinetic_energy_and_motion": "Cu 52%, Sr 33%, Sn 15%"}, {"frequency_cm-1": 105, "symmetry": "B2g", "allowed_in": "Raman", "gruneisen_parameter": 2.7, "slope_cm-1_per_GPa": 3.4, "kinetic_energy_and_motion": "Cu 90%"}, {"frequency_cm-1": 106, "symmetry": "A2g", "allowed_in": "neither Raman nor infrared", "gruneisen_parameter": 1.0, "slope_cm-1_per_GPa": 1.3, "kinetic_energy_and_motion": "Sr 55%, Cu 42%"}, {"frequency_cm-1": 107, "symmetry": "B1u", "allowed_in": "neither Raman nor infrared", "gruneisen_parameter": 1.4, "slope_cm-1_per_GPa": 1.8, "kinetic_energy_and_motion": "Sn 63%, Cu 37%"}, {"frequency_cm-1": 116, "symmetry": "Eg", "allowed_in": "Raman", "gruneisen_parameter": 2.4, "slope_cm-1_per_GPa": 3.3, "kinetic_energy_and_motion": "Cu 50%, Sr 45%"}, {"frequency_cm-1": 117, "symmetry": "B1u", "allowed_in": "neither Raman nor infrared", "gruneisen_parameter": 2.4, "slope_cm-1_per_GPa": 3.4, "kinetic_energy_and_motion": "Cu 100%"}, {"frequency_cm-1": 118, "symmetry": "Eu", "allowed_in": "infrared", "gruneisen_parameter": 2.0, "slope_cm-1_per_GPa": 2.8, "kinetic_energy_and_motion": "Sr 60%, Cu 27%"}, {"frequency_cm-1": 127, "symmetry": "A1u", "allowed_in": "neither Raman nor infrared", "gruneisen_parameter": 2.0, "slope_cm-1_per_GPa": 3.0, "kinetic_energy_and_motion": "Cu 100%"}, {"frequency_cm-1": 131, "symmetry": "B2g", "allowed_in": "Raman", "gruneisen_parameter": 2.1, "slope_cm-1_per_GPa": 3.2, "kinetic_energy_and_motion": "Sn 66%, Cu 34%"}, {"frequency_cm-1": 143, "symmetry": "Eg", "allowed_in": "Raman", "gruneisen_parameter": 2.4, "slope_cm-1_per_GPa": 4.0, "kinetic_energy_and_motion": "Cu 89%"}, {"frequency_cm-1": 146, "symmetry": "A2g", "allowed_in": "neither Raman nor infrared", "gruneisen_parameter": 1.6, "slope_cm-1_per_GPa": 2.9, "kinetic_energy_and_motion": "Sn 39%, Sr 35%, Cu 26%"}, {"frequency_cm-1": 147, "symmetry": "B1g", "allowed_in": "Raman", "gruneisen_parameter": 2.0, "slope_cm-1_per_GPa": 3.5, "kinetic_energy_and_motion": "Cu 81%, Sn 19%"}, {"frequency_cm-1": 154, "symmetry": "Eu", "allowed_in": "infrared", "gruneisen_parameter": 2.1, "slope_cm-1_per_GPa": 4.0, "kinetic_energy_and_motion": "Cu 65%, Sr 19%, Sn 16%"}, {"frequency_cm-1": 167, "symmetry": "Eu", "allowed_in": "infrared", "gruneisen_parameter": 2.0, "slope_cm-1_per_GPa": 4.1, "kinetic_energy_and_motion": "Sn 55%, Cu 42%"}, {"frequency_cm-1": 185, "symmetry": "A1g", "allowed_in": "Raman", "gruneisen_parameter": 2.17, "slope_cm-1_per_GPa": 4.8, "kinetic_energy_and_motion": "Cu 60%, Sn 40%"}, {"frequency_cm-1": 185, "symmetry": "Eg", "allowed_in": "Raman", "gruneisen_parameter": 2.15, "slope_cm-1_per_GPa": 4.7, "kinetic_energy_and_motion": "Sn 54%, Cu 41%"}, {"frequency_cm-1": 189, "symmetry": "A2u", "allowed_in": "infrared", "gruneisen_parameter": 2.11, "slope_cm-1_per_GPa": 4.8, "kinetic_energy_and_motion": "Sn 54%, Cu 45%"}, {"frequency_cm-1": 202, "symmetry": "B1u", "allowed_in": "neither Raman nor infrared", "gruneisen_parameter": 2.19, "slope_cm-1_per_GPa": 5.2, "kinetic_energy_and_motion": "Cu 63%, Sn 37%"}, {"frequency_cm-1": 208, "symmetry": "Eu", "allowed_in": "infrared", "gruneisen_parameter": 1.75, "slope_cm-1_per_GPa": 4.3, "kinetic_energy_and_motion": "Cu 95%"}, {"frequency_cm-1": 214, "symmetry": "B2g", "allowed_in": "Raman", "gruneisen_parameter": 1.81, "slope_cm-1_per_GPa": 4.6, "kinetic_energy_and_motion": "Cu 76%, Sn 24%"}, {"frequency_cm-1": 218, "symmetry": "A1g", "allowed_in": "Raman", "gruneisen_parameter": 1.84, "slope_cm-1_per_GPa": 4.8, "kinetic_energy_and_motion": "Cu 91%"}], "bulk_modulus_GPa": 84, "percent_change_of_axes_for_1_percent_of_volume": {"a": 0.37, "c": 0.25}}, "structure": {"cell": {"a": 8.182, "c": 7.737}, "sites": [["Sr", "4a", 0, 0, 0.25], ["Cu", "16l", 0.1334, 0.6334, 0.1605], ["Sn", "8h", 0.3372, 0.8372, 0]], "relaxed_in": "r²SCAN", "starting_structure": "a calculated one from the Materials Project"}, "ground_state": {"method": "r²SCAN", "program": "dft", "energy_above_hull_meV_per_atom": 34, "magnetic_order": "none"}, "notes_on_the_results": {"notes": ["If it's really a metal, free electrons largely hide the infrared lines.", "A separate calculation of its harmonic spectrum, by frozen waves, found no imaginary mode at its own wavevectors."]}, "run_times": {"this_property": ["r²SCAN relaxation in a fixed cell, 7 runs (14 atoms, 7×7×7 k-mesh): from 11 s (1 step) to 25 s (4 steps) on 16 vCPUs, summing to 1.9 min.", "r²SCAN DFPT Γ-point phonons with their ground state, 3 runs (14 atoms, 7×7×7 k-mesh): 34 to 38 min each on 16 vCPUs (AMD EPYC), summing to 1.8 h.", "Together these used 29 vCPU-hours."]}}